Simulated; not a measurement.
{"formula": "Fr2PoBr6", "space_group": "Fm-3m", "property": "effective masses", "method": {"name": "r²SCAN+rVV10 without spin–orbit coupling or phonons, as the bare bands' conductivity masses, averaged over each edge's carriers at 300 K", "program": "The DFT code and BoltzTraP2 26.3.1", "known_error": "Without spin–orbit coupling, masses in compounds of Tl, Pb, Bi, Po or At can be far off, and in our tests on two lead chalcogenides were about four times the measured ones or more."}, "notes": ["The distance to the next band is the least at one k-point, among the states within 0.1 eV of the edge.", "Spin–orbit coupling on its heavy atoms can change the masses markedly.", "The remaining notes are on the crystal's structure and ground state.", "Nearly all the compounds of Fr and Po from which the hull is built are copies of like elements' compounds, so a missing competing phase is likelier than usual.", "Without spin–orbit coupling, the gap in r²SCAN+rVV10 of a compound of Pb, Bi or Po can be far wider than the real one, as it is in PbTe and Bi₂Te₃.", "With spin–orbit coupling a gap in r²SCAN+rVV10 is usually too narrow, so it needn't be nearer the real one than the gap without."], "caution": "Some of these results are doubtful; see the notes after them.", "values": {"electron_mass_mₑ": 0.46, "electron_density_of_states_mass_mₑ": 1.2, "effective_density_of_conduction_states_at_300_K_per_cm3": 3.2e+19, "conduction_bottom_at": "L", "distance_to_the_next_conduction_band_eV": 0.95, "hole_mass_mₑ": 2.1, "hole_density_of_states_mass_mₑ": 7.1, "effective_density_of_valence_states_at_300_K_per_cm3": 4.7e+20, "valence_top_at": "W", "distance_to_the_next_valence_band_eV": 0.08}, "structure": {"cell": {"a": 11.044}, "sites": [["Fr", "8c", 0.25, 0.25, 0.25], ["Po", "4a", 0, 0, 0], ["Br", "24e", 0.251, 0, 0]], "relaxed_in": "r²SCAN+rVV10", "starting_structure": "a guess, made by putting other elements into another crystal's structure, with its cell estimated from like compounds, by learned potentials and a fit to DFT's volumes"}, "ground_state": {"method": "r²SCAN+rVV10", "program": "dft", "energy_above_hull_meV_per_atom": 0, "magnetic_order": "none"}, "notes_on_the_results": {"notes": ["With spin–orbit coupling the conduction bottom is at Γ, so the electrons' masses may differ from these."]}, "run_times": {"this_property": ["r²SCAN+rVV10 single point with band energies (9 atoms, 3×3×3 k-mesh, bands at 16 k-points): 13 s on 4 vCPUs (Intel Xeon).", "r²SCAN+rVV10 single point with band energies, 4 runs (9 atoms, 3×3×3 k-mesh): from 23 s (bands at 96 k-points) to 43 s (bands at 320 k-points) on 16 vCPUs (Intel Xeon), summing to 2.2 min.", "BoltzTraP2, band interpolation and Boltzmann transport (9 atoms, 8 bands, 322 irreducible k-points): 5 s on 4 vCPUs (Intel Xeon).", "Together these used 37 vCPU-minutes."]}}